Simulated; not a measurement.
{"formula": "LiMg3Zn", "space_group": "Cmcm", "property": "optical response and colour of a metal", "method": {"name": "r²SCAN", "program": "dft", "known_error": "In our tests on 21 metals, its reflectance near 633 nm missed the measured one by 4 percentage points in the median, but by 19 to 28 in copper, TiN and AuAl₂, and in an earlier test by 38 in VN."}, "notes": ["The spectrum is that of independent particles, without local fields or spin–orbit coupling. The free electrons' damping isn't calculated, but taken as 0.1 eV. The transitions between bands are smeared by 0.1 eV, and their lifetimes, which would smooth peaks and dips, are left out.", "A reflectance is a flat surface's at normal incidence, and the colour is that of its mirror reflection in daylight. They and ε are means over polarisations. The film is free-standing and has that mean ε, and the sunlight is AM1.5G. The sphere is far smaller than the wavelength, and a value for a range is a mean over photon energy.", "The lowest plasmon is taken as the first energy at which ε₁ rises through zero with an ε₂ under 2, or under 5 if that zero is sharp. The strongest peak of energy loss can lie far higher. Over 8 eV ε₁ often grazes zero, so the plasmon can be many eV wide, and another zero could have counted. Its energy hasn't been tested against measurement."], "values": {"unscreened_plasma_energy_of_free_electrons_eV": 5.91, "least_unscreened_plasma_energy_over_polarisations_eV": 5.59, "polarisation_of_plasmon_and_onset": "none, as they are those of the mean ε", "lowest_plasmon_eV": 11.12, "interband_onset_eV": null, "reflectance_percent": {"450 nm": 82, "550 nm": 79, "633 nm": 77, "650 nm": 76}, "permittivity_at_633_nm": {"ε1": -27, "ε2": 35}, "interband_ε2": {"0.5 eV": 54, "0.75 eV": 30, "1 eV": 29, "1.25 eV": 34, "1.5 eV": 47, "2 eV": 33, "3 eV": 6.8, "5 eV": 1.1}, "plasmonic_quality_−ε1/ε2_at_633_nm": 0.76, "colour_CIELAB": {"L*": 91, "a*": -1, "b*": -2, "C*": 2}, "sunlight_absorbed_by_an_opaque_piece_percent": 25, "daylight_through_a_10_nm_film_percent": 13, "width_of_hyperbolic_range_eV": 0.0, "absorption_of_a_small_sphere_in_water_um2_per_um3": {"400 to 700 nm": 7.1, "700 to 1350 nm": 3.4}, "mean_interband_ε2_from_800_to_2500_nm": 35}, "structure": {"cell": {"a": 4.682, "b": 17.114, "c": 4.678}, "sites": [["Li", "4c", 0, 0.1558, 0.25], ["Mg", "4c", 0, 0.5602, 0.25], ["Mg", "4c", 0, 0.7505, 0.25], ["Mg", "4c", 0, 0.9402, 0.25], ["Zn", "4c", 0, 0.3446, 0.25]], "relaxed_in": "r²SCAN", "starting_structure": "a calculated one from the Alexandria database"}, "ground_state": {"method": "r²SCAN", "program": "dft", "energy_above_hull_meV_per_atom": 13, "magnetic_order": "none"}, "notes_on_the_results": {"notes": ["The free electrons' plasma energy is 5.91 eV (6.1 along a, 5.6 along b and 6.0 along c). The mean ε₁ first rises through zero at 1.20 eV, but with an ε₂ of 34 that is too damped to count as a plasmon. The lowest zero that is sharp, or has little loss, is the plasmon at 11.12 eV.", "Up to 8 eV, the mean ε₂ of the transitions between bands has a local peak of 51 at 1.6 eV. It is already over 1 at 0.3 eV, the lowest energy that is looked at, so no onset is given. A clear window, in which it stays under 1 just above the plasmon, is looked for only where the plasmon lies under 5 eV.", "At 633 nm, depending on the polarisation, it reflects 74% along a, 80% along b and 77% along c, a contrast of 6 points.", "Between 0.5 and 5 eV, a small sphere of it in water absorbs with its most prominent peak at 1.12 eV, where its cross-section for each volume is 3.9 μm² per μm³ and ε is −1.2 + 23i for the polarisation that absorbs most. By 5 eV that cross-section has risen further, to 241. The sphere's plasmon needs ε₁ near −3.5 and a small ε₂.", "From 1.14 eV to 1.62 eV, ε₁ is negative for one polarisation and positive for another. But to count as hyperbolic it has to be larger in size than ε₂ in both, and no such range is 0.05 eV wide. Within that stretch it comes nearest at 1.28 eV, where ε is −6.5 + 39i along a, 4.1 + 41i along b and 11 + 32i along c."]}, "run_times": {"this_property": ["r²SCAN single point with independent-particle optics (10 atoms, 336 k-points, 168-point k-mesh for the optics, 101 bands, k·p interpolation between the k-points): 2.0 min on 4 vCPUs (Intel Xeon)."]}}